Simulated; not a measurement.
{"formula": "K4OsO4", "space_group": "I4/m", "property": "relaxed structure and formation energy", "method": {"name": "r²SCAN", "program": "dft", "known_error": "On oxides and halides in our tests, it missed measured formation enthalpies by 0.07 eV per atom and volumes by 1% on average. Its competing phases and elements may have used any of our builds. Put on one zero, their energies agreed within 0.13 meV per atom in nine of ten, but about one magnetic run in fifty ended in another state."}, "notes": ["A learned potential took the relaxation's first steps, and DFT finished it. No distortion of lower symmetry was looked for, except any that an order of spins or orbitals brings, so the crystal may be unstable against one.", "The values with spin–orbit coupling rest on a further run, with no atom moved and the spins started along c. All the others leave it out.", "The hull is built from a list of measured and predicted phases of these elements, in the same method. Most of those were relaxed by a learned potential and then loosely by DFT, which in a few left the potential's cell as it was.", "In our tests the cohesive energies of 22 transition metals missed by 0.4 eV per atom on average, and a compound carries its elements' errors in proportion.", "The formation energy is relative to bcc K, hcp Os and O₂ molecules.", "Our list of phases has no other structure of this formula, so none was compared.", "Its gap is called direct or indirect in the zone of the magnetic cell, which is twice as large as the crystal's primitive cell and folds its bands.", "With spin–orbit coupling a gap in r²SCAN is usually too narrow, so it needn't be nearer the real one than the gap without.", "The magnetic orders were compared without spin–orbit coupling, which is strong on Os, and can change which is lowest.", "r²SCAN can choose the wrong magnetic order, or give one to a crystal that really has none."], "caution": "Some of these results are doubtful; see the notes after them.", "structure": {"cell": {"a": 7.76, "c": 5.413}, "sites": [["K", "8h", 0.2062, 0.4105, 0], ["Os", "2a", 0, 0, 0], ["O", "8h", 0.0745, 0.767, 0]], "relaxed_in": "r²SCAN", "before_relaxation": {"source": "a guess, made by putting other elements into another crystal's structure, and relaxing or resizing it with learned potentials", "space_group": "I4/m", "cell": {"a": 7.798, "c": 5.396}, "sites": [["K", "8h", 0.2069, 0.4078, 0], ["Os", "2a", 0, 0, 0], ["O", "8h", 0.0743, 0.7685, 0]]}}, "values": {"formation_energy_eV_per_atom": -1.474, "energy_above_hull_meV_per_atom": 0, "cohesive_energy_eV_per_atom": 4.02, "band_gap_eV": 1.07, "gap_is_direct": false, "least_direct_gap_eV": 1.09, "density_g_per_cm3": 4.18, "volume_Å3_per_atom": 18.11, "magnetic_order": "antiferromagnetic", "kind_of_order_is_decided_in_this_method": true, "net_moment_μB_per_formula_unit": 0.0, "formation_energy_with_spin_orbit_eV_per_atom": -1.471, "band_gap_with_spin_orbit_eV": 0.9, "dimensions_of_bonding": 3, "is_polar": false, "nearest_neighbours_Å": {"Os–O": 1.9, "K–O": 2.58}, "neighbours": {"K": "5 O at 2.58 to 2.95 Å", "Os": "4 O at 1.90 Å [OsO₄ square]", "O": "1 Os at 1.90 Å and 5 K at 2.58 to 2.95 Å"}, "shortest_distances_of_other_pairs_Å": {"K–K": 3.37, "K–Os": 3.56}, "lowest_mixture_of_other_formulas": [{"formula": "K4OsO5", "space_group": "P-1", "share_of_atoms": 0.741, "formation_energy_eV_per_atom": -1.57, "structure_is_by_analogy": true}, {"formula": "K2O", "space_group": "Fm-3m", "share_of_atoms": 0.222, "formation_energy_eV_per_atom": -1.167, "structure_is_from": "the Materials Project"}, {"formula": "Os", "share_of_atoms": 0.037}], "energy_above_that_mixture_meV_per_atom": -52}, "notes_on_the_results": {"notes": ["The relaxed crystal is itself among the listed phases, one built by analogy with a form of Rb₄OsO₄.", "Without a U, the gap in r²SCAN of a compound with moments on an open d shell can be several times too narrow."]}, "run_times": {"relaxation_and_ground_state": ["The learned potential PET-MAD, first guess at the structure, which DFT may not use (9 atoms): 9 s on 4 vCPUs (AMD EPYC).", "r²SCAN single point, 7 runs: from 8 s (9 atoms, 48 k-points, spin-polarised) to 27 s (9 atoms, 256 k-points, spin-polarised) on 4 vCPUs (Intel Xeon), summing to 91 s.", "r²SCAN single point, 3 runs (18 atoms, spin-polarised): from 6 s (80 k-points, light settings) to 22 s (96 k-points, light settings) on 16 vCPUs, summing to 37 s.", "r²SCAN relaxation (9 atoms, 108 k-points, spin-polarised, 5 steps): 14 s on 16 vCPUs (Intel Xeon).", "r²SCAN single point with band energies, 3 runs (18 atoms, spin-polarised): from 12 s (24 k-points, bands at 14 k-points) to 77 s (128 k-points, bands at 84 k-points) on 16 vCPUs, summing to 1.8 min.", "r²SCAN+SOC single point with band energies, 2 runs (18 atoms, 24 k-points): 12 s (bands at 14 k-points) and 55 s (with a search for the band edges over many further k-points) on 16 vCPUs.", "Together these used 66 vCPU-minutes."]}}